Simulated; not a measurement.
{"molecule": "Nb(NtBu)(NEt2)2", "what": "How (tert-butylimido)bis(diethylamido)niobium ionises, takes up an electron and breaks into ions, in the gas", "formula": "C12H29N3Nb", "ligands": {"NtBu": "tert-butylimido", "NEt2": "diethylamido"}, "about": "Each species is calculated as one molecule in vacuum, in its lowest form found. Molecules are chosen to fill series, and some have never been made.", "series": ["The ions of Nb(NtBu)X2, in the gas", "The ions of Nb(NtBu)(NEt2)ₙ, in the gas", "Ions by the loss of NtBu from Nb(NtBu)X2, in the gas", "Ions by the loss of NtBu from Nb(NtBu)(NEt2)ₙ, in the gas", "Ions by the loss of X from Nb(NtBu)X2, in the gas", "Ions by the loss of NEt2 from Nb(NtBu)(NEt2)ₙ, in the gas"], "method": {"program": "PySCF 2.15.1, with density fitting. Our own code converges most of its orbitals, by direct minimisation, moves the atoms, and does some of its sums in a faster order.", "structures": "Relaxed in ωB97X-D3(BJ) and def2-TZVP (def2-SVP on C and H past 12 atoms), with core potentials beyond Kr, and with diffuse s and p functions for an anion. Differences of its forces gave the harmonic vibrations. Hirshfeld's charges and spins rest on spherical, spin-restricted Hartree–Fock atoms in their ground configurations, with fractional fillings.", "search": "A neutral's shapes, conformers and spins were searched with the learned potential OrbMol-v2, and then with DFT. Each ion was relaxed in its likely spins, first in def2-SVP, from the neutral's structure, from forms that the potential proposed and, with up to 8 atoms, from stretched and bent ones. It's the lowest form that any start reached, even if its bonds changed. Other isomers weren't searched for, and may lie lower.", "energies": "Differences of single points on those structures, with all electrons and scalar relativity (X2C), in x2c-TZVPPall with diffuse s, p and d functions (on H, x2c-TZVPall with a diffuse s). Each electronic state is the lowest found in ωB97X-D3(BJ), and the other methods start from it. Open shells are unrestricted, and so is a singlet where that was found to lower it. The main method is ωB97M-V, whose VV10 term is added after convergence, and B2GP-PLYP is a double hybrid. Each species has the spin that is lowest in ωB97M-V, unless all three other functionals put another lower. PBE0, and r²SCAN more so, tend to spread a hole or an extra electron too widely, which makes such ions too stable. An anion counts only if it holds its electron, in ωB97M-V and at its own structure, since the energy of one that doesn't depends on the basis.", "shared_terms": "Every method's value includes the same spin–orbit shift, from two-component X2C with Boettger's screening, in a split-valence basis, with 30% exact and 70% non-collinear Slater exchange, whose spin part is scaled where a transition metal's spin would otherwise change. In tests that scaling itself lowered a state by up to 0.14 eV (2% of an ionisation energy), and which states had it isn't recorded. The shift can also miss much of a degenerate level's lowering, which matters most in small radicals of heavy metals. Adiabatic values and thresholds are for 0 K, with the same unscaled zero-point energies. Vertical ones have none. An affinity is positive where the anion lies below the neutral.", "neutrals_whose_search_was_refined_in_PBE0-D3(BJ)_in_dft": ["Nb(NtBu)(NEt2)2", "Nb(NtBu)(NEt2)", "NEt2"]}, "checks_against_measurements": ["On 24 measured vertical ionisation energies of transition metals' compounds (d⁰ and d¹⁰ halides and oxides, metallocenes and two carbonyls), ωB97M-V is off by a mean of 0.22 eV (2.3%), which passes the limit of 5% that was set beforehand, as do its trends. It had no case like this one, so this counts as unchecked.", "On 23 measured adiabatic ionisation energies of transition metals' compounds (small oxides, carbonyls, Cp compounds and three monofluorides), ωB97M-V is off by a mean of 0.22 eV (2.9%), which passes the limit of 5% that was set beforehand, as do its trends. It had no case like this one, so this counts as unchecked.", "On 36 measured adiabatic electron affinities of transition metals' compounds (mostly oxides and carbonyls, with only two halides), ωB97M-V is off by a mean of 0.20 eV (9.8%), which passes the limit of 12% that was set beforehand, as do its trends. It had no case like this one, so this counts as unchecked.", "On 14 measured vertical detachment energies (two thirds of them of metal halides' closed-shell anions), ωB97M-V is off by a mean of 0.13 eV (2.7%), but that is too few to judge. It gave no value for 1 more. Its mean signed error is -2.0%, and its largest is 0.22 eV. Its differences between related molecules are 17% off, and 5 of the 5 that are clearly not zero have the right sign. The other methods' mean errors are PBE0-D3(BJ) 11.1% on 14, r²SCAN-D4 15.0% on 14, B2GP-PLYP-D3(BJ) 5.4% on 14, CCSD(T) 1.2% on 14.", "On 16 measured thresholds of dissociative ionisation (of halomethanes, three hydrides and three carbonyls), ωB97M-V is off by a mean of 0.25 eV (2.1%), which passes the limit of 3% that was set beforehand, as do its trends. It had no case like this one, so this counts as unchecked.", "Vertical affinities and the other thresholds have no check of their own."], "check_of_the_search": "120 of these molecules, of up to 25 atoms, were drawn at random and calculated again from other starts, with twice the search. Of 63 main-group ones, 59 kept their ionisation energies and adiabatic affinity within 0.05 eV (about 0.5% of an ionisation energy), and in 1 a value changed by over 0.2 eV or only one search found the ion. Of 57 with a transition metal, 54 kept their ionisation energies and adiabatic affinity within 0.05 eV (about 0.5% of an ionisation energy), and in none a value changed by over 0.2 eV or only one search found the ion.", "check_in_a_second_code": "Psi4 1.11 repeated ωB97M-V's single points for 56 small molecules drawn at random, from its own first guess and with no search for the electronic state. Of 99 adiabatic ionisation energies and affinities, 88 agree within 0.02 eV (about 0.2% of an ionisation energy, or 1% of an affinity), and 9 differ by over 0.1 eV. In 8 of those Psi4's total energies are the higher, as they would be if it stopped in a higher state. The median difference is 0.3 meV. ", "doubts": ["Some of these results are doubtful; see the notes after them."], "ionisation": {"vertical_ionisation_energy": {"eV": {"ωB97M-V": 6.01, "PBE0-D3(BJ)": 5.91, "r²SCAN-D4": 5.88, "B2GP-PLYP-D3(BJ)": 5.74}, "agreement": "They agree on its sign, and span 0.27 eV (4% of ωB97M-V's).", "of_which_eV": {"spin–orbit": 0.0}}, "adiabatic_ionisation_energy": {"the_ion_is": "rearranged", "eV": {"ωB97M-V": 5.58, "PBE0-D3(BJ)": 5.44, "r²SCAN-D4": 5.43, "B2GP-PLYP-D3(BJ)": 5.26}, "agreement": "They agree on its sign, and span 0.32 eV (6% of ωB97M-V's).", "of_which_eV": {"zero-point": 0.05, "spin–orbit": 0.0}}, "the_ion's_relaxation_from_the_neutral's_structure_in_ωB97M-V_eV": -0.47, "the_orbital_that_is_emptied_in_ωB97M-V": {"percent_on": {"Nb 4d": 67, "Nb 5s": 24, "N 2p": 4}, "rms_radius_Å": 1.6, "without_that_electron_it_is_a": "singlet"}, "notes": ["Nb(NtBu)(NEt2)2⁺ has 1 new Nb–C contact at a bonding distance (2.62 Å).", "A spectrum is unlikely to show the adiabatic value, since that form is so unlike the neutral, and a barrier may lie between them.", "In the search's def2-SVP, the lowest form with the neutral's bonds is a singlet 0.3 eV higher, which may not be a minimum."]}, "attachment": {"vertical_electron_affinity": {"eV": {"ωB97M-V": 0.32, "PBE0-D3(BJ)": 0.18, "r²SCAN-D4": 0.19, "B2GP-PLYP-D3(BJ)": 0.28}, "agreement": "They agree on its sign, and span 0.14 eV (44% of ωB97M-V's).", "of_which_eV": {"spin–orbit": 0.0}}, "adiabatic_electron_affinity": {"eV": {"ωB97M-V": 0.49, "PBE0-D3(BJ)": 0.33, "r²SCAN-D4": 0.35, "B2GP-PLYP-D3(BJ)": 0.41}, "agreement": "They agree on its sign, and span 0.16 eV (33% of ωB97M-V's).", "of_which_eV": {"zero-point": 0.09, "spin–orbit": 0.0}}, "anion's_vertical_detachment_energy": {"eV": {"ωB97M-V": 0.49, "PBE0-D3(BJ)": 0.32, "r²SCAN-D4": 0.31, "B2GP-PLYP-D3(BJ)": 0.41}, "agreement": "They agree on its sign, and span 0.18 eV (37% of ωB97M-V's).", "of_which_eV": {"spin–orbit": 0.0}}, "the_ion's_relaxation_from_the_neutral's_structure_in_ωB97M-V_eV": -0.08, "the_extra_electron's_orbital_in_the_relaxed_anion_in_ωB97M-V": {"percent_on": {"Nb 4d": 64, "Nb 5s": 32}, "rms_radius_Å": 1.9, "without_that_electron_it_is_a": "doublet"}}, "breaking": {"a_threshold_is": "The least energy that an electron has to bring, for two parts at rest in their lowest forms. An ion can appear later than that, since no barrier or rate of breaking is calculated, and attachment happens only at the molecule's resonances, which aren't calculated either. A negative threshold means that the step gives out energy. To break a bond into neutrals or an ion pair, an electron usually has to excite the molecule first, which can take several eV more than the energy given. Only the breaks that are listed were calculated, and another, such as one within a ligand or the loss of H2 or HX, may need less.", "breaks": [{"parts": [{"species": "Nb(NEt2)2", "name": "bis(diethylamido)niobium", "spins": {"Nb(NEt2)2": "quartet", "Nb(NEt2)2⁺": "triplet", "Nb(NEt2)2⁻": "triplet"}, "in_ωB97M-V_eV": {"adiabatic ionisation energy, to Nb(NEt2)2⁺ (rearranged)": 5.47, "adiabatic electron affinity": 0.32}, "notes": ["Nb(NEt2)2⁺ has 1 new Nb–C contact at a bonding distance (2.66 Å).", "In the search's def2-SVP, the lowest form with the neutral's bonds is a triplet 0.1 eV higher, which may not be a minimum."]}, {"species": "NtBu", "name": "tert-butylnitrene", "spins": {"NtBu": "triplet", "NtBu⁺": "doublet", "NtBu⁻": "doublet"}, "in_ωB97M-V_eV": {"adiabatic ionisation energy, to NtBu⁺ (rearranged)": 6.0, "adiabatic electron affinity": 0.28}, "notes": ["NtBu⁺ has 1 stretched or broken C–C bond (2.60 Å) and 1 new C–N contact at a bonding distance (1.42 Å)."]}], "thresholds": [{"bond dissociation energy at 0 K": "Nb(NtBu)(NEt2)2 → Nb(NEt2)2 + NtBu", "eV": {"ωB97M-V": 5.35, "PBE0-D3(BJ)": 5.14, "r²SCAN-D4": 5.18, "B2GP-PLYP-D3(BJ)": 5.74}, "agreement": "They agree on its sign, and span 0.60 eV (11% of ωB97M-V's).", "of_which_eV": {"zero-point": -0.15, "spin–orbit": 0.0}}, {"dissociative ionisation": "e⁻ + Nb(NtBu)(NEt2)2 → Nb(NEt2)2⁺ (rearranged) + NtBu + 2 e⁻", "eV": {"ωB97M-V": 10.82, "PBE0-D3(BJ)": 10.61, "r²SCAN-D4": 10.61, "B2GP-PLYP-D3(BJ)": 11.09}, "agreement": "They agree on its sign, and span 0.48 eV (4% of ωB97M-V's).", "of_which_eV": {"zero-point": -0.09, "spin–orbit": 0.0}, "dissociation_energy_of_Nb(NtBu)(NEt2)2⁺_into_these_in_ωB97M-V_eV": 5.24}, {"dissociative ionisation": "e⁻ + Nb(NtBu)(NEt2)2 → Nb(NEt2)2 + NtBu⁺ (rearranged) + 2 e⁻", "eV": {"ωB97M-V": 11.35, "PBE0-D3(BJ)": 11.06, "r²SCAN-D4": 11.09, "B2GP-PLYP-D3(BJ)": 11.74}, "agreement": "They agree on its sign, and span 0.68 eV (6% of ωB97M-V's).", "of_which_eV": {"zero-point": -0.15, "spin–orbit": 0.0}, "dissociation_energy_of_Nb(NtBu)(NEt2)2⁺_into_these_in_ωB97M-V_eV": 5.77}, {"dissociative attachment": "e⁻ + Nb(NtBu)(NEt2)2 → Nb(NEt2)2⁻ + NtBu", "eV": {"ωB97M-V": 5.03, "PBE0-D3(BJ)": 5.03, "r²SCAN-D4": 5.08, "B2GP-PLYP-D3(BJ)": 5.72}, "agreement": "They agree on its sign, and span 0.69 eV (14% of ωB97M-V's).", "of_which_eV": {"zero-point": -0.21, "spin–orbit": 0.0}, "dissociation_energy_of_Nb(NtBu)(NEt2)2⁻_into_these_in_ωB97M-V_eV": 5.52}, {"dissociative attachment": "e⁻ + Nb(NtBu)(NEt2)2 → Nb(NEt2)2 + NtBu⁻", "eV": {"ωB97M-V": 5.07, "PBE0-D3(BJ)": 4.94, "r²SCAN-D4": 4.9, "B2GP-PLYP-D3(BJ)": 5.49}, "agreement": "They agree on its sign, and span 0.59 eV (12% of ωB97M-V's).", "of_which_eV": {"zero-point": -0.23, "spin–orbit": 0.0}, "dissociation_energy_of_Nb(NtBu)(NEt2)2⁻_into_these_in_ωB97M-V_eV": 5.56}, {"ion pair": "e⁻ + Nb(NtBu)(NEt2)2 → Nb(NEt2)2⁺ (rearranged) + NtBu⁻ + e⁻", "eV": {"ωB97M-V": 10.54, "PBE0-D3(BJ)": 10.41, "r²SCAN-D4": 10.32, "B2GP-PLYP-D3(BJ)": 10.85}, "agreement": "They agree on its sign, and span 0.53 eV (5% of ωB97M-V's).", "of_which_eV": {"zero-point": -0.17, "spin–orbit": 0.0}}]}, {"parts": [{"species": "Nb(NtBu)(NEt2)", "name": "(tert-butylimido)(diethylamido)niobium", "spins": {"Nb(NtBu)(NEt2)": "triplet", "Nb(NtBu)(NEt2)⁺": "doublet", "Nb(NtBu)(NEt2)⁻": "doublet"}, "in_ωB97M-V_eV": {"adiabatic ionisation energy, to Nb(NtBu)(NEt2)⁺ (rearranged)": 5.33, "adiabatic electron affinity": 0.8}, "notes": ["Nb(NtBu)(NEt2)⁺ has 1 new Nb–C contact at a bonding distance (2.65 Å).", "In the search's def2-SVP, the lowest form with the neutral's bonds is a quartet 1.8 eV higher, which may not be a minimum."]}, {"species": "NEt2", "name": "diethylaminyl radical", "spins": {"NEt2": "doublet", "NEt2⁺": "singlet", "NEt2⁻": "singlet"}, "in_ωB97M-V_eV": {"adiabatic ionisation energy, to NEt2⁺ (rearranged)": 5.09, "adiabatic electron affinity": 0.66}, "notes": ["NEt2⁺ has 1 stretched or broken C–H bond (1.97 Å) and 1 new N–H contact at a bonding distance (1.02 Å).", "In the search's def2-SVP, the lowest form with the neutral's bonds is a triplet 3.6 eV higher, which may not be a minimum."]}], "thresholds": [{"bond dissociation energy at 0 K": "Nb(NtBu)(NEt2)2 → Nb(NtBu)(NEt2) + NEt2", "eV": {"ωB97M-V": 3.95, "PBE0-D3(BJ)": 3.77, "r²SCAN-D4": 3.7, "B2GP-PLYP-D3(BJ)": 4.09}, "agreement": "They agree on its sign, and span 0.39 eV (10% of ωB97M-V's).", "of_which_eV": {"zero-point": -0.14, "spin–orbit": 0.0}}, {"dissociative ionisation": "e⁻ + Nb(NtBu)(NEt2)2 → Nb(NtBu)(NEt2)⁺ (rearranged) + NEt2 + 2 e⁻", "eV": {"ωB97M-V": 9.28, "PBE0-D3(BJ)": 9.06, "r²SCAN-D4": 8.96, "B2GP-PLYP-D3(BJ)": 9.17}, "agreement": "They agree on its sign, and span 0.32 eV (3% of ωB97M-V's).", "of_which_eV": {"zero-point": -0.08, "spin–orbit": 0.0}, "dissociation_energy_of_Nb(NtBu)(NEt2)2⁺_into_these_in_ωB97M-V_eV": 3.7}, {"dissociative ionisation": "e⁻ + Nb(NtBu)(NEt2)2 → Nb(NtBu)(NEt2) + NEt2⁺ (rearranged) + 2 e⁻", "eV": {"ωB97M-V": 9.04, "PBE0-D3(BJ)": 8.94, "r²SCAN-D4": 8.96, "B2GP-PLYP-D3(BJ)": 9.15}, "agreement": "They agree on its sign, and span 0.21 eV (2% of ωB97M-V's).", "of_which_eV": {"zero-point": -0.02, "spin–orbit": 0.0}, "dissociation_energy_of_Nb(NtBu)(NEt2)2⁺_into_these_in_ωB97M-V_eV": 3.46}, {"dissociative attachment": "e⁻ + Nb(NtBu)(NEt2)2 → Nb(NtBu)(NEt2)⁻ + NEt2", "eV": {"ωB97M-V": 3.15, "PBE0-D3(BJ)": 3.18, "r²SCAN-D4": 3.07, "B2GP-PLYP-D3(BJ)": 3.48}, "agreement": "They agree on its sign, and span 0.41 eV (13% of ωB97M-V's).", "of_which_eV": {"zero-point": -0.2, "spin–orbit": -0.02}, "dissociation_energy_of_Nb(NtBu)(NEt2)2⁻_into_these_in_ωB97M-V_eV": 3.64}, {"dissociative attachment": "e⁻ + Nb(NtBu)(NEt2)2 → Nb(NtBu)(NEt2) + NEt2⁻", "eV": {"ωB97M-V": 3.29, "PBE0-D3(BJ)": 3.19, "r²SCAN-D4": 3.1, "B2GP-PLYP-D3(BJ)": 3.42}, "agreement": "They agree on its sign, and span 0.32 eV (10% of ωB97M-V's).", "of_which_eV": {"zero-point": -0.22, "spin–orbit": 0.0}, "dissociation_energy_of_Nb(NtBu)(NEt2)2⁻_into_these_in_ωB97M-V_eV": 3.78}, {"ion pair": "e⁻ + Nb(NtBu)(NEt2)2 → Nb(NtBu)(NEt2)⁻ + NEt2⁺ (rearranged) + e⁻", "eV": {"ωB97M-V": 8.24, "PBE0-D3(BJ)": 8.34, "r²SCAN-D4": 8.33, "B2GP-PLYP-D3(BJ)": 8.55}, "agreement": "They agree on its sign, and span 0.31 eV (4% of ωB97M-V's).", "of_which_eV": {"zero-point": -0.07, "spin–orbit": -0.02}}]}], "notes": ["In ωB97M-V the lowest dissociative ionisation here is e⁻ + Nb(NtBu)(NEt2)2 → Nb(NtBu)(NEt2) + NEt2⁺ (rearranged) + 2 e⁻, at 9.04 eV. It's the lowest in the other methods too.", "In ωB97M-V the lowest dissociative attachment here is e⁻ + Nb(NtBu)(NEt2)2 → Nb(NtBu)(NEt2)⁻ + NEt2, at 3.15 eV. Another is lower in B2GP-PLYP-D3(BJ)."]}, "structures": [{"species": "Nb(NtBu)(NEt2)2", "spin": "doublet", "⟨S²⟩_in_ωB97M-V": 0.76, "in_ωB97X-D3(BJ)": {"parts": [{"part": "Nb", "count": 1, "Hirshfeld_charge_e": 0.6, "Hirshfeld_spin": 0.96}, {"part": "NtBu", "count": 1, "distances_Å": {"Nb–N": 1.755}, "Hirshfeld_charge_e": -0.32, "Hirshfeld_spin": 0.0}, {"part": "NEt2", "count": 1, "distances_Å": {"Nb–N": 1.991}, "Hirshfeld_charge_e": -0.12, "Hirshfeld_spin": 0.02}, {"part": "NEt2", "count": 1, "distances_Å": {"Nb–N": 2.003}, "Hirshfeld_charge_e": -0.16, "Hirshfeld_spin": 0.01}], "angles_degrees": {"N–Nb–N": [112, 116, 128]}, "zero_point_energy_eV": 11.059, "atoms_Å": "Nb 0.000 0.000 0.000; C 3.266 -2.321 0.243; C 1.932 -2.498 -0.498; C 2.184 -2.589 -2.011; C 1.222 -3.769 -0.009; N 1.084 -1.361 -0.223; H 3.096 -2.265 1.329; H 3.945 -3.165 0.039; H 3.758 -1.390 -0.078; H 1.234 -2.729 -2.550; H 2.656 -1.663 -2.374; H 2.847 -3.437 -2.252; H 1.033 -3.710 1.073; H 0.253 -3.884 -0.521; H 1.833 -4.664 -0.210; C -2.620 1.563 2.302; C -1.181 1.749 1.819; N -0.347 0.554 1.880; C -0.030 0.111 3.225; C 0.995 -1.011 3.233; H -3.109 0.741 1.755; H -3.208 2.483 2.150; H -2.652 1.319 3.375; H -1.206 2.108 0.765; H -0.698 2.575 2.376; H 0.356 0.972 3.807; H -0.946 -0.228 3.746; H 1.214 -1.327 4.265; H 1.932 -0.683 2.757; H 0.626 -1.880 2.670; C -2.112 2.585 -2.183; C -2.325 1.175 -1.632; N -1.106 0.367 -1.628; C -0.840 -0.284 -2.915; C -1.606 -1.594 -3.086; H -3.058 3.150 -2.205; H -1.711 2.555 -3.208; H -1.390 3.138 -1.561; H -2.724 1.241 -0.605; H -3.113 0.661 -2.213; H -1.086 0.409 -3.741; H 0.239 -0.482 -2.994; H -2.695 -1.441 -3.009; H -1.308 -2.306 -2.301; H -1.398 -2.048 -4.069"}}, {"species": "Nb(NtBu)(NEt2)2⁺", "spin": "singlet", "spins_relaxed": ["singlet", "triplet"], "starts_relaxed": {"by the learned potential": 42, "by DFT": 4}, "in_ωB97X-D3(BJ)": {"parts": [{"part": "Nb", "count": 1, "Hirshfeld_charge_e": 0.84}, {"part": "NtBu", "count": 1, "distances_Å": {"Nb–N": 1.73}, "Hirshfeld_charge_e": -0.12}, {"part": "NEt2", "count": 1, "distances_Å": {"Nb–N": 1.917}, "Hirshfeld_charge_e": 0.15}, {"part": "NEt2", "count": 1, "distances_Å": {"Nb–N": 1.951}, "Hirshfeld_charge_e": 0.13}], "angles_degrees": {"N–Nb–N": [102, 106, 109]}, "zero_point_energy_eV": 11.105, "atoms_Å": "Nb 0.000 0.000 0.000; C -0.436 2.117 -3.448; C -1.337 1.243 -2.567; C -1.749 -0.038 -3.306; C -2.572 2.028 -2.107; N -0.585 0.856 -1.385; H -0.115 3.018 -2.903; H -0.977 2.433 -4.353; H 0.461 1.561 -3.761; H -2.387 -0.667 -2.666; H -0.862 -0.622 -3.594; H -2.311 0.209 -4.220; H -3.160 2.356 -2.978; H -2.276 2.922 -1.537; H -3.222 1.401 -1.476; C 3.193 1.026 -1.932; C 2.460 -0.307 -1.832; N 1.775 -0.475 -0.547; C 2.621 -0.971 0.544; C 1.918 -0.807 1.892; H 3.951 1.138 -1.141; H 3.709 1.107 -2.901; H 2.479 1.861 -1.853; H 3.159 -1.151 -1.966; H 1.705 -0.383 -2.627; H 3.567 -0.406 0.556; H 2.875 -2.032 0.374; H 1.662 0.257 2.091; H 2.573 -1.101 2.723; H 1.016 -1.440 1.975; C 0.173 -3.370 -1.082; C -1.153 -2.935 -0.482; N -1.076 -1.622 0.141; C -2.351 -1.130 0.671; C -2.165 0.172 1.471; H 0.081 -4.379 -1.511; H 0.963 -3.399 -0.316; H 0.492 -2.686 -1.883; H -1.935 -2.921 -1.265; H -1.481 -3.665 0.280; H -2.758 -1.884 1.366; H -3.097 -0.981 -0.132; H -1.472 0.035 2.323; H -1.879 1.055 0.848; H -3.118 0.503 1.905"}}, {"species": "Nb(NtBu)(NEt2)2⁻", "spin": "singlet", "spins_relaxed": ["singlet", "triplet"], "electronic_energies_of_other_low_spins_over_this_one_eV": {"triplet": {"ωB97M-V": 0.27, "PBE0-D3(BJ)": 0.12, "r²SCAN-D4": 0.17, "B2GP-PLYP-D3(BJ)": 0.43}}, "starts_relaxed": {"by the learned potential": 76, "by DFT": 6}, "in_ωB97X-D3(BJ)": {"parts": [{"part": "Nb", "count": 1, "Hirshfeld_charge_e": 0.31}, {"part": "NtBu", "count": 1, "distances_Å": {"Nb–N": 1.777}, "Hirshfeld_charge_e": -0.55}, {"part": "NEt2", "count": 2, "distances_Å": {"Nb–N": 2.034}, "Hirshfeld_charge_e": -0.37}], "angles_degrees": {"N–Nb–N": [113, 119, 128]}, "zero_point_energy_eV": 10.966, "atoms_Å": "Nb 0.000 0.000 0.000; C 3.373 -2.182 0.234; C 2.044 -2.421 -0.505; C 2.317 -2.511 -2.019; C 1.417 -3.742 -0.022; N 1.141 -1.341 -0.243; H 3.198 -2.145 1.321; H 4.109 -2.980 0.023; H 3.795 -1.212 -0.073; H 1.374 -2.687 -2.560; H 2.740 -1.557 -2.373; H 3.022 -3.327 -2.263; H 1.215 -3.685 1.060; H 0.454 -3.903 -0.532; H 2.079 -4.606 -0.217; C -2.489 1.820 2.349; C -1.059 1.935 1.803; N -0.268 0.723 1.882; C 0.113 0.354 3.222; C 1.128 -0.781 3.234; H -3.027 1.006 1.838; H -3.046 2.763 2.202; H -2.489 1.596 3.428; H -1.113 2.254 0.742; H -0.538 2.774 2.314; H 0.546 1.236 3.747; H -0.770 0.048 3.825; H 1.397 -1.059 4.268; H 2.037 -0.483 2.689; H 0.720 -1.663 2.717; C -2.089 2.719 -2.154; C -2.258 1.272 -1.670; N -1.032 0.498 -1.689; C -0.697 -0.043 -2.997; C -1.434 -1.347 -3.322; H -3.050 3.265 -2.139; H -1.696 2.750 -3.183; H -1.369 3.251 -1.512; H -2.664 1.288 -0.642; H -3.048 0.779 -2.275; H -0.898 0.703 -3.795; H 0.387 -0.232 -3.028; H -2.528 -1.209 -3.306; H -1.180 -2.104 -2.564; H -1.153 -1.728 -4.321"}}], "notes_on_the_results": {"doubts": ["The double hybrid lies 0.63 eV outside the other functionals' range for e⁻ + Nb(NtBu)(NEt2)2 → Nb(NEt2)2⁻ + NtBu. Either side may be wrong, as where one determinant describes a species badly.", "In the reference determinant of B2GP-PLYP-D3(BJ), Nb(NEt2)2⁻ is a mixture of spins (⟨S²⟩ is 2.73, against 2.00 for a pure triplet), which makes B2GP-PLYP-D3(BJ) less sure.", "The singlet of Nb(NtBu)(NEt2) lies too close to its triplet to be sure of its spin.", "The methods disagree on the spin of Nb(NtBu)(NEt2)⁻: the quartet is lower in PBE0-D3(BJ) and r²SCAN-D4, by up to 0.13 eV. The relaxed Nb(NtBu)(NEt2)⁻ is taken as the doublet in every method.", "In ωB97M-V, Nb(NtBu)(NEt2)⁻ is a mixture of spins (⟨S²⟩ is 0.96, against 0.75 for a pure doublet), and no energy is corrected for that."]}, "run_times": ["ωB97X-D3(BJ) relaxations of a neutral species, with its vibrations, and its single points in four functionals and with spin–orbit coupling, and its ions at that structure, its Hartree–Fock orbitals and its dipole in small fields, in PySCF (45 atoms): 5,562 s on 32 vCPUs (AMD EPYC).", "search over the ions' shapes, conformers and spins, with the learned potential OrbMol-v2, 5 runs (14 to 45 atoms): 147 to 577 s each on 4 vCPUs (AMD EPYC).", "ωB97X-D3(BJ) relaxations of a cation, with its vibrations, and its single points in four functionals and with spin–orbit coupling, in PySCF (45 atoms): 4,706 s on 32 vCPUs (AMD EPYC).", "ωB97X-D3(BJ) relaxations of an anion, with its vibrations, and its single points in four functionals and with spin–orbit coupling, in PySCF (45 atoms): 7,765 s on 32 vCPUs (AMD EPYC).", "search over shapes, conformers and spins, with the learned potential OrbMol-v2, 2 runs (14 to 31 atoms): 24 to 352 s each on 4 vCPUs (AMD EPYC).", "ωB97X-D3(BJ) relaxations of a neutral species, with its vibrations, and its single points in four functionals and with spin–orbit coupling, and its ions at that structure, its Hartree–Fock orbitals and its dipole in small fields, in PySCF, 2 runs (30 to 31 atoms): 3,718 to 5,355 s each on 16 vCPUs (AMD EPYC).", "ωB97X-D3(BJ) relaxations of a cation, with its vibrations, and its single points in four functionals and with spin–orbit coupling, in PySCF, 2 runs (30 to 31 atoms): 2,583 to 3,924 s each on 16 vCPUs (AMD EPYC).", "ωB97X-D3(BJ) relaxations of an anion, with its vibrations, and its single points in four functionals and with spin–orbit coupling, in PySCF, 2 runs (30 to 31 atoms): 4,563 to 4,594 s each on 16 vCPUs (AMD EPYC).", "ωB97X-D3(BJ) relaxations of a neutral species, with its vibrations, and its single points in four functionals and with spin–orbit coupling, and its ions at that structure, its Hartree–Fock orbitals and its dipole in small fields, in PySCF, 2 runs (14 to 15 atoms): 705 to 732 s each on 4 vCPUs (AMD EPYC).", "ωB97X-D3(BJ) relaxations of a cation, with its vibrations, and its single points in four functionals and with spin–orbit coupling, in PySCF, 2 runs (14 to 15 atoms): 371 to 588 s each on 4 vCPUs (AMD EPYC).", "ωB97X-D3(BJ) relaxations of an anion, with its vibrations, and its single points in four functionals and with spin–orbit coupling, in PySCF, 2 runs (14 to 15 atoms): 432 to 656 s each on 4 vCPUs (AMD EPYC)."]}